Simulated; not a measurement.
{"step": "Si–O + H₂ → Si–H + H–O", "site": "one of the stack's own Si–O bonds", "place": "0.1 Å into the Si from interface 1, the upper (001) face of Si under HfSiO₄", "stack": "HfSiO₄ on Si(001)", "series": ["the reactions of one bond (at Si100–O105, one of the stack's own Si–O bonds) in a stack of HfSiO₄ on Si(001), by the reagent", "the step X–Y + H₂ → X–H + H–Y (X and Y are the bond's own atoms), at the bonds of one interface in a stack of HfSiO₄ on Si(001), at interface 1, the upper (001) face of Si under HfSiO₄"], "model": "The clean cell has 234 atoms and is 10.9 × 10.9 Å in the plane. It repeats 17 Å of Si and 16 Å of amorphous HfSiO₄, with no vacuum. The cell is a periodic stack of 17 Å of Si(001), at its own r²SCAN lattice in the plane, and 16 Å of amorphous HfSiO₄, of about 5.5 g/cm³. The channel's two faces have 24 Si–O and 4 Si–H bonds, and 2 Si–Si between their own atoms. The film has just enough oxygen to close every shell. The learned potentials NEP89 and PET-MAD melted the film and cooled it over about 160 ps, with restraints that kept the faces' chosen bonds, the layers and a small dipole, and kept it from crystallising. It was chosen from several such quenches for a clean gap and a weak field in the channel, in r²SCAN. r²SCAN made and undid 24 defects in it, to let it settle, and relaxed its atoms and its period. A real interface has many local structures, and this is only one model.", "method": "Plane-wave PAW DFT in our DFT code, with waves that fade out about a cutoff of 510 eV and end at 561, the one k-point (¼, ¼, ¼) and 0.01 eV of Gaussian smearing. A model of springs sketched routes for this step, with its possible partners and the sides from which they meet. A learned potential followed those, and proposed 2 routes. The meta-GGA r²SCAN took a single point at each one's top, and relaxed the ends of each, with all atoms free in a fixed lattice. It ran a climbing-image nudged elastic band of five inner images on 2 of them, and the one with about the lowest top is given, with a preference for the named bonds and for low ends. The screened hybrid HSE06 then relaxed that route's ends and band again. The values in the double range-separated hybrid HISS are single points on HSE06's structures. The values in r²SCAN+rVV10 and the GGA RPBE are single points on r²SCAN's structures. The periodic images of each stage's fitted dipole are removed by this study's own model of layered dielectrics. Every functional's start, top and end were solved with a search for lower electronic states. This is one step at one site of one model, and another mechanism can be lower. The energies have no vibrations, tunnelling or temperature.", "known_errors": "Against 10 measured activation energies of H₂'s reaction with dangling bonds and of the H's loss, with zero-point terms, HSE06 was 0.35 eV off on average (16% of their size). That missed our marks, but beat predicting no change between like cases. The others' mean misses were: HISS 0.36 eV (17%), r²SCAN 0.39 eV (18%). At the Si and Ge of a channel, its barriers counted from H₂ in the gas were on average 0.33 eV too low (21%), and its energies to free an H atom 0.48 eV too high (18%). Some of the measured barriers count from H₂ dissolved in the oxide, which could move that first error by 0.1 eV (6%) either way. Those are all in Si, SiGe, SiC or SiO₂, and no other material's, passivant's or step's energy was checked. In 162 cases drawn at random, a wider search from another seed found a top over 0.1 eV lower in r²SCAN for 11, by up to 1.05 eV (65% of its barrier). In 124 cases, VASP's r²SCAN barrier on the same structures differed by 0.01 eV on average (0.9%).", "notes": ["The two paths differ in whether O111–Hf196 changes, so some of the functionals' spread may come from that."], "conventions": "The reaction energy is the end's less the start's. Each is this route's own local minimum, with the reactants or the products side by side, and their lowest form can lie well under it. Atoms keep their numbers in the clean stack, but for added ones and the site's own H, which follow those, and z runs across the layers. Each near atom is given in one periodic image, so a bond may cross the cell's edge. An IAO charge is an atom's charge in our DFT code's intrinsic atomic orbitals.", "bonds_in_HSE06": {"broken": ["Si100–O105", "O111–Hf196", "H235–H236"], "formed": ["Si100–H235", "O105–H236"]}, "barrier_eV": {"HSE06": 2.07, "HISS": 2.17, "r²SCAN": 2.14, "r²SCAN+rVV10": 2.18, "RPBE": 2.13}, "reverse_barrier_eV": {"HSE06": 1.09, "HISS": 1.17, "r²SCAN": 1.02, "r²SCAN+rVV10": 1.04, "RPBE": 1.03}, "reaction_energy_eV": {"HSE06": 0.98, "HISS": 1.0, "r²SCAN": 1.13, "r²SCAN+rVV10": 1.14, "RPBE": 1.1}, "eV over the neutral site alone and H₂ in the gas": {"start": {"HSE06": 0.27, "HISS": 0.23, "r²SCAN": 0.21, "r²SCAN+rVV10": 0.1, "RPBE": 0.52}, "top": {"HSE06": 2.34, "HISS": 2.4, "r²SCAN": 2.35, "r²SCAN+rVV10": 2.28, "RPBE": 2.65}, "end": {"HSE06": 1.25, "HISS": 1.23, "r²SCAN": 1.33, "r²SCAN+rVV10": 1.24, "RPBE": 1.62}}, "agreement_of_the_functionals": {"spread_of_the_barrier": "0.11 eV, or 5% of HSE06's barrier", "all_give_the_reaction_energy_one_sign": true}, "paths": {"HSE06": {"distance_along_it_angstrom": [0.0, 2.28, 4.73, 6.76, 8.92, 10.43, 11.72], "uncorrected_energy_eV": [0.0, 0.16, 0.3, 0.7, 2.07, 1.22, 0.99], "lengths_angstrom": {"Si100–O105": [1.72, 1.72, 1.7, 1.75, 2.99, 3.1, 3.02], "Si100–H235": [5.61, 4.16, 3.09, 2.77, 1.89, 1.51, 1.51], "O105–H236": [3.99, 3.16, 2.55, 2.09, 1.53, 0.97, 0.96], "O111–Hf196": [2.31, 2.32, 2.31, 2.77, 3.07, 3.11, 2.91], "H235–H236": [0.74, 0.74, 0.74, 0.74, 0.81, 1.41, 2.3]}}, "r²SCAN": {"distance_along_it_angstrom": [0.0, 1.17, 3.88, 6.23, 8.58, 10.17, 11.9], "uncorrected_energy_eV": [0.0, 0.09, 0.2, 0.62, 2.15, 1.39, 1.13], "lengths_angstrom": {"Si100–O105": [1.72, 1.73, 1.71, 1.74, 2.96, 3.1, 2.96], "Si100–H235": [5.61, 4.82, 3.56, 2.85, 1.87, 1.51, 1.5], "O105–H236": [3.99, 3.68, 2.62, 2.16, 1.51, 0.98, 0.97], "H235–H236": [0.74, 0.74, 0.74, 0.74, 0.81, 1.43, 2.43]}}}, "hydrogen's_vibrations_in_r²SCAN": {"moving_atoms_with_all_others_held": ["H235", "H236"], "harmonic_modes_per_cm": {"start": [182, 305, 308, 432, 529, 4356], "top": ["424i", 571, 858, 915, 1081, 3225], "end": [345, 652, 966, 975, 1978, 3592], "H₂ in the gas": [4437]}, "zero_point_energy_to_add_eV": {"barrier": {"H": 0.033, "D": 0.024}, "top_over_H₂_in_the_gas": {"H": 0.14, "D": 0.1}, "reverse_barrier": {"H": -0.115, "D": -0.081}, "reaction_energy": {"H": 0.148, "D": 0.105}}}, "rates": {"about": "Estimates as (kT/h) exp(−barrier/kT), with any zero-point term above, and with no entropy or tunnelling. They are for atoms that already lie as at that end, so the supply of a reactant isn't in them. A barrier under 0.15 eV has none, nor has a path with no top between its ends, or an end that is held or that lies over a dip. The isotope ratio is from the harmonic partition functions of the modes above. An error of 0.1 eV is a factor of 18 at 125 °C, and of 6 at 400 °C.", "forward at 125 °C": {"log10_per_second": {"HSE06": -13.7, "HISS": -15.0, "r²SCAN": -14.6, "r²SCAN+rVV10": -15.1, "RPBE": -14.5}, "spread_in_decades": 1.4, "rate_over_that_with_D_for_every_moving_H": 1.5}, "forward at 400 °C": {"log10_per_second": {"HSE06": -2.6, "HISS": -3.3, "r²SCAN": -3.1, "r²SCAN+rVV10": -3.4, "RPBE": -3.0}, "spread_in_decades": 0.8, "rate_over_that_with_D_for_every_moving_H": 1.6}, "reverse at 125 °C": {"log10_per_second": {"HSE06": 0.6, "HISS": -0.4, "r²SCAN": 1.5, "r²SCAN+rVV10": 1.2, "RPBE": 1.3}, "spread_in_decades": 1.9, "rate_over_that_with_D_for_every_moving_H": 3.0}, "reverse at 400 °C": {"log10_per_second": {"HSE06": 5.8, "HISS": 5.2, "r²SCAN": 6.4, "r²SCAN+rVV10": 6.2, "RPBE": 6.3}, "spread_in_decades": 1.2, "rate_over_that_with_D_for_every_moving_H": 2.0}}, "electrons_in_HSE06": {"gap of Si, eV": 1.13, "start": {"iao_charges": {"H235": -0.04, "H236": 0.04, "Si100": 1.0, "O105": -0.86}}, "top": {"iao_charges": {"H235": -0.06, "H236": 0.14, "Si100": 0.88, "O105": -0.85}, "localised orbitals over the valence edge of Si": [{"eV": 1.59, "spin": "both", "filling": 0.0, "largest_shares": {"Si100": 0.15, "Si91": 0.04, "Si83": 0.04, "H235": 0.03}}]}, "end": {"iao_charges": {"H235": -0.18, "H236": 0.42, "Si100": 0.68, "O105": -0.75}}}, "ends_in_HSE06": {"start": [{"atom": "H235", "bonds_angstrom": {"H236": 0.744}}, {"atom": "H236", "bonds_angstrom": {"H235": 0.744}}, {"atom": "Si100", "bonds_angstrom": {"O111": 1.635, "O105": 1.72, "Si91": 2.368, "Si92": 2.373}, "bond_angles_degrees": [91.1, 106.6, 110.8, 112.1, 113.0, 122.7]}, {"atom": "O105", "bonds_angstrom": {"Si101": 1.703, "Si100": 1.72, "Hf196": 2.466}, "bond_angles_degrees": [99.8, 128.0, 131.5]}], "end": [{"atom": "H235", "bonds_angstrom": {"Si100": 1.509}}, {"atom": "H236", "bonds_angstrom": {"O105": 0.964}}, {"atom": "Si100", "bonds_angstrom": {"H235": 1.509, "O111": 1.631, "Si91": 2.299, "Si92": 2.329}, "bond_angles_degrees": [92.2, 94.4, 110.5, 112.3, 118.9, 121.5]}, {"atom": "O105", "bonds_angstrom": {"H236": 0.964, "Si101": 1.739, "Hf196": 2.216}, "bond_angles_degrees": [103.8, 115.2, 140.9]}]}, "near_atoms_in_HSE06_angstrom": {"start": {"H236": [3.5, 1.74, 0.96], "H235": [3.88, 1.41, 0.41], "O105": [-0.32, 0.99, 0.11], "Si100": [-1.42, -0.13, -0.6], "O111": [-2.09, -0.44, 0.86], "Si101": [0.73, 2.13, -0.59], "O209": [-0.02, -0.9, 2.67], "Si95": [2.34, 0.81, -1.73], "Hf196": [-0.98, 0.78, 2.48], "Si92": [-0.3, -1.79, -1.87], "Si103": [1.46, -2.8, -0.72], "Si104": [3.15, -1.14, -0.53], "Si87": [1.0, -0.42, -3.29], "H114": [1.07, -3.16, 0.67], "O112": [1.19, 3.04, 0.71], "O115": [3.47, -1.16, 1.08], "Si91": [-2.99, 0.9, -2.04], "O133": [1.03, 1.91, 3.08], "Si90": [-0.48, 3.62, -1.91], "O220": [-1.01, 2.9, 2.22], "Si219": [0.62, 3.25, 2.2], "Si82": [-1.7, 2.28, -3.42], "O110": [-3.86, -2.46, 0.26], "Si97": [-4.25, 2.41, -0.83], "H108": [-4.95, 1.64, 0.21], "O185": [3.42, 0.36, 3.86], "O154": [3.31, 2.69, 2.95], "O170": [-5.15, -0.07, 2.37], "O113": [4.03, 4.33, 0.73], "Hf214": [4.66, 4.0, 2.58]}, "top, those over 0.1 Å from the start": {"H236": [0.0, 0.0, 0.0], "H235": [0.13, -0.68, -0.41], "O105": [-0.21, 1.38, 0.64], "Si100": [-1.68, -0.68, -0.95], "O111": [-2.22, -0.7, 0.53], "Si101": [0.73, 2.31, -0.34], "O209": [-0.04, -0.76, 2.58], "Si95": [2.22, 0.81, -1.63], "Hf196": [-0.77, 1.05, 2.59], "Si92": [-0.33, -2.14, -2.13], "Si103": [1.43, -2.9, -0.76], "H114": [0.93, -3.25, 0.6], "O112": [1.27, 3.43, 0.77], "Si91": [-3.04, 0.8, -2.16], "O133": [1.14, 2.13, 3.13], "O220": [-0.89, 3.21, 2.43], "Si219": [0.73, 3.51, 2.29], "O110": [-3.94, -2.66, 0.33], "Si97": [-4.28, 2.29, -0.88], "H108": [-4.99, 1.55, 0.2], "O185": [3.5, 0.45, 3.89], "O154": [3.46, 2.72, 2.95], "O170": [-5.03, -0.02, 2.36], "O113": [4.09, 4.23, 0.71], "Hf214": [4.77, 4.05, 2.56]}, "end, those over 0.1 Å from the start": {"H236": [0.56, 0.12, 0.65], "H235": [-0.68, 0.77, -1.17], "O105": [0.32, 1.04, 0.81], "Si100": [-1.69, -0.33, -0.98], "O111": [-2.12, -0.44, 0.59], "Si101": [0.84, 2.17, -0.41], "O209": [0.01, -0.8, 2.63], "Hf196": [-0.77, 0.98, 2.74], "Si92": [-0.39, -1.96, -2.0], "H114": [0.96, -3.19, 0.65], "O112": [1.29, 3.31, 0.72], "Si91": [-3.27, 0.79, -2.23], "O133": [1.14, 2.12, 3.19], "Si90": [-0.54, 3.47, -1.84], "O220": [-0.89, 3.05, 2.28], "Si219": [0.74, 3.43, 2.24], "Si82": [-1.8, 2.19, -3.41], "Si97": [-4.4, 2.32, -0.9], "H108": [-5.12, 1.61, 0.19], "O185": [3.51, 0.43, 3.88], "O154": [3.46, 2.72, 2.95], "O170": [-5.0, -0.01, 2.34], "Hf214": [4.77, 4.06, 2.56]}}, "other_routes_in_r²SCAN": ["Its top lies 0.14 eV over the given one's."], "run_times": ["r²SCAN relaxation in our DFT code (234 atoms): 97 s on 16 vCPUs (AMD EPYC).", "r²SCAN single point with a search for lower states in our DFT code, 4 runs (234 to 236 atoms): 191 to 495 s each on 16 vCPUs (AMD EPYC, AMD EPYC 9755, Intel Xeon).", "sketches of the reaction's routes from a model of springs: 2 s on 2 vCPUs (Intel Xeon).", "searches for saddles and their ends with a learned potential, and not DFT (236 atoms): 23 s on one shared H100.", "r²SCAN single point in our DFT code, 2 runs (236 atoms): 80 s each on 16 vCPUs (Intel Xeon).", "r²SCAN relaxation of a reaction's end in our DFT code, 4 runs (236 atoms): 205 to 412 s each on 16 vCPUs (AMD EPYC 9755, Intel Xeon).", "r²SCAN elastic band in our DFT code, 2 runs (236 atoms): 2,613 to 3,315 s each on 16 vCPUs (Intel Xeon).", "HSE06 relaxation in our DFT code (234 atoms): 419 s on 16 vCPUs (AMD EPYC).", "HSE06 single point with a search for lower states in our DFT code (234 atoms): 46 s on one H200.", "HSE06 relaxation of a reaction's end in our DFT code (236 atoms): 1,071 s on 16 vCPUs (Intel Xeon).", "HSE06 relaxation of a reaction's end in our DFT code (236 atoms): 21 s on one H100.", "HSE06 elastic band in our DFT code (236 atoms): 4,840 s on 32 vCPUs (AMD EPYC 9755).", "HSE06 single point with a search for lower states in our DFT code, 3 runs (236 atoms): 1,551 to 2,850 s each on 32 vCPUs (Intel Xeon).", "HISS single point with a search for lower states in our DFT code, 3 runs (236 atoms): 1,353 to 2,069 s each on 32 vCPUs (AMD EPYC).", "HISS single point with a search for lower states in our DFT code (234 atoms): 94 s on one H100.", "RPBE single point with a search for lower states in our DFT code, 4 runs (234 to 236 atoms): 123 to 187 s each on 16 vCPUs (AMD EPYC, Intel Xeon).", "r²SCAN+rVV10 single point with a search for lower states in our DFT code, 4 runs (234 to 236 atoms): 142 to 269 s each on 16 vCPUs (AMD EPYC, Intel Xeon, Intel Xeon 6975P-C).", "r²SCAN displacements of hydrogen in our DFT code, 3 runs (236 atoms): 334 to 757 s each on 16 vCPUs (AMD EPYC, AMD EPYC 9755, Intel Xeon Platinum 8488C)."]}